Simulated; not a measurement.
{"formula": "AgIO3", "space_group": "Pbca", "property": "relaxed structure and ground state", "method": {"name": "HSE06", "program": "VASP 6.6.1", "in_general": "The crystal is relaxed with density functional theory in VASP, a plane-wave PAW code, using HSE06, a hybrid functional with a quarter of exact exchange at short range, with spin. DFT starts from a learned potential's guess (PET-MAD or PET-OMat) where that lies near the starting structure, and from the starting structure too where the guess goes far. A few collinear magnetic orders are tried wherever a moment survives, and the relaxation keeps the starting symmetry unless such an order lowers it. All this is at 0 K, for perfectly ordered crystals, without zero-point energy, spin–orbit coupling, a Hubbard U or long-range dispersion forces. VASP gives the energies, forces and stresses, and our own optimiser moves the atoms and the cell, with the stress corrected for the finite cutoff."}, "structure": {"cell": {"a": 5.776, "b": 7.451, "c": 15.175}, "sites": [["Ag", "8c", 0.233, 0.1463, 0.2071], ["I", "8c", 0.208, 0.6011, 0.9155], ["O", "8c", 0.0073, 0.5736, 0.0897], ["O", "8c", 0.0235, 0.704, 0.4126], ["O", "8c", 0.197, 0.1014, 0.8023]], "relaxed_in": "HSE06", "starting_structure": "a calculated one from the Materials Project", "before_relaxation": {"space_group": "Pca2_1", "cell": {"a": 15.531, "b": 7.364, "c": 5.798}, "sites": [["Ag", "4a", 0.2039, 0.096, 0], ["Ag", "4a", 0.2084, 0.6339, 0.0308], ["I", "4a", 0.0837, 0.8596, 0.5249], ["I", "4a", 0.0894, 0.3648, 0.4359], ["O", "4a", 0.0824, 0.1827, 0.216], ["O", "4a", 0.0825, 0.5629, 0.2411], ["O", "4a", 0.0895, 0.0592, 0.7165], ["O", "4a", 0.0985, 0.6749, 0.7354], ["O", "4a", 0.1958, 0.867, 0.4099], ["O", "4a", 0.2065, 0.3626, 0.4809]]}}, "values": {"volume_Å3_per_atom": 16.33, "density_g_per_cm3": 5.75, "formation_energy_eV_per_atom": -0.24, "magnetic_order": "none"}, "notes_on_the_results": {"notes": ["Relaxed AgIO₃: space group Pbca, 40 atoms in the primitive cell, 16.33 Å³ per atom, 5.75 g/cm³", "The crystal began in space group Pca2_1 with 40 atoms in the primitive cell, and ended within 0.03 Å of this higher symmetry.", "Neighbours: Ag has 4 O (3 at 2.38 and 1 at 2.39 Å) and 2 Ag at 3.17 Å [AgO₄, with angles of 82 to 135°]. I has 3 O at 1.80 Å [IO₃ trigonal pyramid]. O1 has 1 I at 1.80 Å and 1 Ag at 2.39 Å (I–O–Ag 129°). O2 has 1 I at 1.80 Å and 1 Ag at 2.38 Å (I–O–Ag 122°). O3 has 1 I at 1.80 Å and 2 Ag at 2.38 Å.", "The strongest bonds, judged by their lengths, form layers, and the shortest contact between those is I–O at 2.89 Å.", "DFT ends in this structure both from the starting structure and from a learned potential's guess. Those two relaxations were in r²SCAN, from whose result HSE06 went on.", "Formation energy: −0.240 eV per atom, from fcc Ag (space group Fm-3m), solid I₂ (space group Cmce) and O₂ molecules.", "Magnetism: no moments.", "r²SCAN had relaxed the crystal to 15.63 Å³ per atom.", "The first relaxation, in r²SCAN, raised the starting structure's symmetry, so HSE06 began with the higher symmetry.", "Band gap (HSE06): no result, since the search for the band edges couldn't be completed."]}, "run_times": {"this_calculation": ["The learned potential PET-MAD, first guess at the structure, which DFT may not use (40 atoms): 17 s on 4 vCPUs (AMD EPYC).", "The learned potential PET-OMat, finite-difference Hessian to precondition DFT's relaxation, 5 runs (40 atoms): 14 to 20 s each on 4 vCPUs (AMD EPYC), summing to 84 s.", "Our DFT code, r²SCAN relaxation (40 atoms, 32 k-points, 8 steps): 88 s on 16 vCPUs (AMD EPYC).", "Our DFT code, r²SCAN relaxation (40 atoms, 2 k-points, 8 steps): 28 s on 4 vCPUs (Intel Xeon)."]}}